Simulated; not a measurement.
{"formula": "Pb2ZrTiO6", "space_group": "R3m", "property": "a dopant's or impurity's charge states, levels and formation energy", "of": {"defect": "Na on Zr's site"}, "series": ["Guests on Zr's site in Pb2ZrTiO6 (R3m)", "Na on Zr's site in different crystals"], "results": {"r²SCAN": {"method": {"name": "r²SCAN supercell at one k-point, searched from several starting structures in PBEsol, corrected for its size, and set against HSE06's band edges", "program": "VASP 6.6.1 for the supercells and the alignment of the band edges, and our DFT code for the host's permittivities, gap in HSE06 and competing phases, with our own scripts for the search, the relaxations and the size correction", "known_error": "As it's run here, against 16 measured levels of s and p elements on a site (12 in Si or Ge), this method was 0.09 eV off on average, or 7% of the gap (34% at worst), where guessing mid-gap is 31% off. That passed our mark. It gave no value for 2 more. The tests of the method as it's run here weren't blind: the calculation, and our rules for which values count, were refined after results on those cases had been seen, though nothing was fitted to them. Formation energies were checked only for 8 interstitial 3d metals in Si, and were 0.43 eV (16%) from measured ones on average, and mostly too low.", "formation_energies": "They are VASP's, and aren't shifted to our DFT code's, since no repeat in that code gave one. Only one of the host's elements is set by our DFT code's formation energy of the host. VASP's PAW files here are lighter, and on 247 binary compounds such files' formation energies differed from our DFT code's by 2% on average, but by up to 0.6 eV an ion in oxides."}, "values": {"stable_charges": null, "transition_levels": null, "formation_energy_with_fermi_level_at_valence_band_top_eV": null, "formation_energy_with_fermi_level_in_mid_gap_eV": null}}, "HSE06": {"method": {"name": "HSE06 supercell at one k-point, with the atoms relaxed from where r²SCAN left them after a search in PBEsol, and also from where the other hybrid did, and corrected for its size", "program": "Our DFT code, after the semilocal runs in VASP 6.6.1, with our own scripts for the search, the relaxations and the size correction", "known_error": "As it's run here, against 18 measured levels of s and p elements on a site (13 in Si or Ge), this method was 0.08 eV off on average, or 9% of the gap (36% at worst), and mostly too high, where guessing mid-gap is 32% off. That passed our mark. The tests of the method as it's run here weren't blind: the calculation, and our rules for which values count, were refined after results on those cases had been seen, though nothing was fitted to them."}, "values": {"stable_charges": null, "transition_levels": null}}, "DD-RSH-CAM": {"method": {"name": "DD-RSH-CAM supercell at one k-point, with the atoms relaxed from where r²SCAN left them after a search in PBEsol, and also from where the other hybrid did, and corrected for its size", "program": "Our DFT code, after the semilocal runs in VASP 6.6.1, with our own scripts for the search, the relaxations and the size correction", "known_error": "As it's run here, against 16 measured levels of s and p elements on a site (13 in Si or Ge), this method was 0.10 eV off on average, or 10% of the gap (42% at worst), and mostly too high, where guessing mid-gap is 31% off. That passed our mark. It gave no value for 2 more. The tests of the method as it's run here weren't blind: the calculation, and our rules for which values count, were refined after results on those cases had been seen, though nothing was fitted to them."}, "values": {"stable_charges": null, "transition_levels": null}}}, "agreement": "No functional gave this defect settled charges or levels, so there are none to compare.", "explaining_quantities": {"about": "These are for the first supercell, and the charges that came out stable, except those whose energy is only an estimate. Each functional relaxes from the last one's structure, and stops once it's predicted to gain under 8 meV more (16 in r²SCAN, after its first step), so distances may be a few hundredths of an Å off its own minimum, or still the last one's. One k-point can split bonds that should be equal, by as much as 6% for a soft centre in a narrow gap, and so a splitting of that size doesn't show a real distortion. A guest's move off its site may be false too. Orbitals are Kohn–Sham ones at the supercell's one k-point, which misses the band edges, and count from that functional's own valence-band top with no correction for the cell's charge, so they aren't transition levels. The nearest atoms needn't all be bonded.", "host_band_edges_on_r²SCAN's_structure_with_the_mean_potentials_aligned": {"r²SCAN": {"valence_band_top_eV": 0.0, "conduction_band_bottom_eV": 2.99}, "HSE06": {"valence_band_top_eV": -0.43, "conduction_band_bottom_eV": 3.45}}, "r²SCAN": {"moments_and_shares": "within VASP's atomic spheres", "nearest_atoms_of_the_replaced_atom_Å": {"O": [2.02, 2.02, 2.02, 2.19, 2.19, 2.2]}, "by_charge": {"-1": {"is_settled": false, "nearest_atoms_Å": {"O": [2.14, 2.14, 2.23, 2.23, 2.31, 2.36]}, "guest_off_its_site_Å": 0.15, "largest_move_of_a_host_atom_Å": 1.68, "the_cell's_moment_μB": 0, "highest_filled_orbital": {"eV": 0.28, "percent_on_the_guest": 0}, "lowest_empty_orbital": {"eV": 3.15, "percent_on_the_guest": 0}}, "-2": {"is_settled": false, "nearest_atoms_Å": {"O": [2.17, 2.19, 2.22, 2.24, 2.3, 2.36]}, "guest_off_its_site_Å": 0.1, "largest_move_of_a_host_atom_Å": 0.46, "percent_of_the_trapped_carrier_on_the_guest": 1}, "-3": {"is_settled": false, "nearest_atoms_Å": {"O": [2.16, 2.16, 2.2, 2.22, 2.32, 2.33]}, "guest_off_its_site_Å": 0.13, "largest_move_of_a_host_atom_Å": 0.49, "the_cell's_moment_μB": 0, "highest_filled_orbital": {"eV": -0.18, "percent_on_the_guest": 0}, "lowest_empty_orbital": {"eV": 3.19, "percent_on_the_guest": 0}}}}, "HSE06": {"moments_and_shares": "Hirshfeld's and Voronoi's, in our DFT code", "nearest_atoms_of_the_replaced_atom_Å": {"O": [2.01, 2.01, 2.01, 2.21, 2.21, 2.22]}, "by_charge": {"+2": {"is_settled": false, "nearest_atoms_Å": {"O": [2.17, 2.19, 2.25, 2.27, 2.27, 2.27]}, "guest_off_its_site_Å": 0.17, "largest_move_of_a_host_atom_Å": 1.82, "the_cell's_moment_μB": 1, "moment_on_the_guest_μB": 0.01, "highest_filled_orbital": {"eV": -0.13, "percent_on_the_guest": 0}, "lowest_empty_orbital": {"eV": 2.02, "percent_on_the_guest": 1}}, "+1": {"is_settled": false, "nearest_atoms_Å": {"O": [2.21, 2.21, 2.24, 2.26, 2.31, 2.32]}, "guest_off_its_site_Å": 0.11, "largest_move_of_a_host_atom_Å": 1.88, "the_cell's_moment_μB": 0, "highest_filled_orbital": {"eV": -0.15, "percent_on_the_guest": 0}, "lowest_empty_orbital": {"eV": 2.28, "percent_on_the_guest": 0}}, "0": {"is_settled": false, "nearest_atoms_Å": {"O": [2.13, 2.14, 2.21, 2.25, 2.27, 2.3]}, "guest_off_its_site_Å": 0.23, "largest_move_of_a_host_atom_Å": 1.83, "the_cell's_moment_μB": 1, "moment_on_the_guest_μB": 0.0, "highest_filled_orbital": {"eV": -0.12, "percent_on_the_guest": 0}, "lowest_empty_orbital": {"eV": 2.06, "percent_on_the_guest": 0}}, "-3": {"is_settled": false, "nearest_atoms_Å": {"O": [2.16, 2.17, 2.22, 2.23, 2.36, 2.37]}, "guest_off_its_site_Å": 0.14, "largest_move_of_a_host_atom_Å": 0.49, "the_cell's_moment_μB": 0, "highest_filled_orbital": {"eV": -0.22, "percent_on_the_guest": 0}, "lowest_empty_orbital": {"eV": 4.17, "percent_on_the_guest": 0}}}}, "DD-RSH-CAM": {"moments_and_shares": "Hirshfeld's and Voronoi's, in our DFT code", "nearest_atoms_of_the_replaced_atom_Å": {"O": [2.0, 2.0, 2.01, 2.22, 2.22, 2.23]}, "by_charge": {"+2": {"is_settled": false, "nearest_atoms_Å": {"O": [2.19, 2.19, 2.26, 2.27, 2.27, 2.29]}, "guest_off_its_site_Å": 0.16, "largest_move_of_a_host_atom_Å": 1.89, "the_cell's_moment_μB": 1, "moment_on_the_guest_μB": 0.0, "highest_filled_orbital": {"eV": -0.18, "percent_on_the_guest": 0}, "lowest_empty_orbital": {"eV": 2.58, "percent_on_the_guest": 0}}, "+1": {"is_settled": false, "nearest_atoms_Å": {"O": [2.21, 2.22, 2.25, 2.27, 2.34, 2.34]}, "guest_off_its_site_Å": 0.1, "largest_move_of_a_host_atom_Å": 1.89, "the_cell's_moment_μB": 0, "highest_filled_orbital": {"eV": -0.16, "percent_on_the_guest": 0}, "lowest_empty_orbital": {"eV": 2.86, "percent_on_the_guest": 1}}, "0": {"is_settled": false, "nearest_atoms_Å": {"O": [2.11, 2.15, 2.21, 2.24, 2.28, 2.33]}, "guest_off_its_site_Å": 0.25, "largest_move_of_a_host_atom_Å": 1.84, "the_cell's_moment_μB": 1, "moment_on_the_guest_μB": 0.0, "highest_filled_orbital": {"eV": -0.16, "percent_on_the_guest": 0}, "lowest_empty_orbital": {"eV": 2.96, "percent_on_the_guest": 0}}, "-3": {"is_settled": false, "nearest_atoms_Å": {"O": [2.17, 2.17, 2.24, 2.25, 2.4, 2.4]}, "guest_off_its_site_Å": 0.16, "largest_move_of_a_host_atom_Å": 0.5, "the_cell's_moment_μB": 0, "highest_filled_orbital": {"eV": -0.22, "percent_on_the_guest": 0}, "lowest_empty_orbital": {"eV": 4.84, "percent_on_the_guest": 0}}}}}, "structure": {"host": {"relaxed_in": "r²SCAN", "relaxed_by": "our DFT code", "cell": {"a": 5.734, "c": 14.243}, "sites": [["Pb", "3a", 0, 0, 0], ["Pb", "3a", 0, 0, 0.4975], ["Zr", "3a", 0, 0, 0.7297], ["Ti", "3a", 0, 0, 0.2297], ["O", "9b", 0.1667, 0.8333, 0.2936], ["O", "9b", 0.1768, 0.8232, 0.7988]], "starting_structure": "a calculated one from the Materials Project"}, "defect_in_r²SCAN": {"supercell_vectors_Å": [[5.734, -6.621, -4.748], [-2.867, 8.276, -4.748], [5.734, 6.621, 4.748]], "the_16_nearest_atoms_from_the_guest_by_charge_Å": {"-1, not settled": [["O", 2.1, 0.27, -0.27], ["O", -1.68, -0.7, 1.12], ["O", 0.11, -1.63, -1.51], ["O", -0.09, 1.96, 1.06], ["O", -1.37, 1.05, -1.53], ["O", 1.57, 1.02, -1.44], ["Pb", -2.67, -1.46, -0.88], ["Pb", -0.01, 3.05, -1.0], ["Pb", 0.01, -0.02, -3.23], ["Pb", -2.49, 1.61, 1.33], ["Pb", 0.2, -3.4, 1.26], ["Pb", 0.26, 0.0, 3.62], ["Pb", 3.0, -1.67, -1.22], ["Pb", 3.04, 1.88, 1.28], ["Ti", -2.76, -1.55, 2.39], ["O", 1.35, -2.18, 3.11]], "-2, not settled": [["O", 1.42, -1.31, 1.0], ["O", -0.17, 1.89, 1.08], ["O", -1.79, -0.76, 1.07], ["O", 1.43, 0.83, -1.51], ["O", -0.32, -1.71, -1.51], ["O", -1.61, 0.94, -1.46], ["Pb", -0.1, 0.07, -3.15], ["Pb", -2.66, -1.43, -0.97], ["Pb", -0.06, 3.14, -0.86], ["Pb", -2.54, 1.61, 1.28], ["Pb", 2.83, -1.51, -0.98], ["Pb", -0.1, -3.16, 1.39], ["Pb", 3.0, 1.69, 1.33], ["Pb", -0.07, 0.08, 3.84], ["Ti", 2.79, -1.64, 2.43], ["Ti", 2.78, 1.72, -2.4]], "-3, not settled": [["O", 1.44, -1.17, 1.11], ["O", -0.22, 1.85, 1.09], ["O", 1.42, 0.75, -1.51], ["O", -1.72, -0.88, 1.09], ["O", -1.65, 0.8, -1.43], ["O", -0.31, -1.79, -1.46], ["Pb", -0.15, -0.02, -3.12], ["Pb", -2.68, -1.47, -0.94], ["Pb", -2.55, 1.42, 1.34], ["Pb", -0.17, -2.93, 1.34], ["Pb", -0.16, 3.15, -0.82], ["Pb", 2.72, -1.62, -0.83], ["Pb", 2.89, 1.63, 1.43], ["Pb", -0.09, 0.01, 3.85], ["Ti", 2.76, 1.62, -2.38], ["Ti", 2.72, -1.68, 2.41]]}}}, "notes": {"on all the methods": ["Charges from +3 to −3 were calculated, in a supercell of 60 atoms whose images lie 10.0 Å apart. There, at one mean-value k-point, away from Γ, VASP relaxed 40 defect structures with PBEsol, and then, with r²SCAN, the best at each charge that the defect held. A relaxation stops, often at its first step in the second functional, once it is predicted to gain under 4 meV more in the first or 8 meV in the second (16 after its first step), and that gain is counted. One that runs out of steps may have up to 50 meV left. The size correction (after Kumagai and Oba) uses a static permittivity of 30 to 177 by axis.", "At a charge of +3, +2, +1 and −1 at least one starting structure didn't settle, or moved atoms too far out for this cell, and is left out.", "Only the nearest neighbours are listed, so longer bonds may be left out.", "Every value leaves out spin–orbit coupling, which in r²SCAN narrows the host's gap by 0.03 eV (1%).", "The host was relaxed with its symmetry kept. On a coarser k-mesh that both codes took, VASP's gap with the supercell's PAW files differs from our DFT code's in HSE06 by −0.056 eV (−1.4%), and in DD-RSH-CAM by +0.013 eV (+0.3%). The conduction-band bottom is set by our DFT code's gap, so depths below it from VASP's cells would change by as much against VASP's own.", "DD-RSH-CAM's share of exact exchange comes from the electronic permittivity in r²SCAN, and wasn't made self-consistent. Fitted to the screening in the random-phase approximation on r²SCAN's bands, its inverse range is 1.40 Å⁻¹.", "The search can miss a lower structure. In the quickest 59 settled defects of a random sample, twelve further random starting structures at each charge that they held lowered the least energy at some Fermi level by over 0.1 eV in 8, in r²SCAN's first supercell, and by up to 1.3 eV (26% of that gap). This record's search had no such random structures.", "To scale any error here, 0.1 eV is 2.6% of this crystal's gap in HSE06. The tests and other runs of ours that the methods' notes cite mostly used earlier builds of the programs."], "on r²SCAN": ["The band edges are HSE06's, by our DFT code, 3.9 eV apart, with the top placed by VASP. Aligned by the mean electrostatic potential, HSE06's valence-band top lies 0.43 eV below r²SCAN's, and its conduction-band bottom 0.46 eV above r²SCAN's, whose gap is 2.99 eV with the supercell's settings. Unless it is said below, a deep level stays put while those edges move, so its depth changes by that edge's shift.", "The defect's levels aren't settled, since at a charge of +3, +1 and −1 a rearrangement reached the far half of the cell. Started from the same rearrangement, the perfect supercell gains nothing that matters in PBEsol, so the rearrangement is the defect's own, and reaches too far for this cell.", "The study goes on without counting those runs of the defect, so none of the numbers below is settled. That leaves no calculated state at a charge of +3, though one there may be stable. It may lie far lower, so any formation energy below may be far too high, and any charge beyond those that were calculated is a guess. As the Fermi level rises through the gap, the defect's charge goes from 0 to −1, then −2, then −3. (0/−1) isn't settled: at a charge of 0, its hole might trap itself in so polar a crystal, and no distortion that would trap it was calculated. (−1/−2) lies 0.38 eV above the valence-band top and 3.50 eV below the conduction-band bottom. (−2/−3) lies 0.48 eV above the valence-band top and 3.40 eV below the conduction-band bottom: its hole traps itself on a pair of O that were 2.64 Å apart. That comes from the closed shell's own orbital, counted from the band edge, which avoids the self-interaction that spreads such a carrier. This level moves with that edge, so HSE06's shift is no part of its depth. It isn't known whether the defect can turn positive.", "At a charge of −3, it has 6 O at 2.16 to 2.33 Å, where Zr had 6 O at 2.01 to 2.21 Å. At a charge of −1, it has 6 O at 2.14 to 2.36 Å, where Zr had 6 O at 2.01 to 2.21 Å, and one O atom has moved 1.7 Å off its site, and two O have formed a bond of 1.49 Å. At a charge of −2 the defect has the trapped hole. It is shared by two O, which close from 2.64 to 2.27 Å and hold 53% and 31% of its orbital.", "Formation energy, not settled: −0.63 eV with the Fermi level in mid-gap (4.33 eV or less at the valence-band top and −6.45 eV at the conduction-band bottom), under the conditions of growth that favour the defect most, with chemical potentials, counted from the elements at 0 K, of −2.36 eV for Na and −9.04 eV for Zr, in equilibrium with O₂ gas at 1000 K and 1 bar, solid PbO from the Materials Project, solid PbTiO₃ from the Materials Project, solid Na₈Ti₅O₁₄ from the Materials Project and solid ZrO₂ from the Materials Project. Where the energy is below zero, the defect would form until it had moved the Fermi level. These energies put the crystal 31 meV per atom above its competing phases of other formulas, so it is taken as level with them, which narrows the chemical potentials' range or fixes them.", "At a charge of −2 the defect can capture an electron from the conduction-band bottom, which frees 3.40 eV. Its luminescence isn't settled, since its levels aren't, so these numbers are only for information. The atoms then move, by 7.6 amu^½ Å in mass-weighted distance, and give 1.25 eV to phonons, so the emission peaks at 2.15 eV. Of that relaxation, 0.32 eV is the correction for the cell's size, mostly for the ions' polarisation beyond it. The motion and its forces are only those within the cell. By the forces that set off that motion, the phonons' mean energy is 55 meV, and so the Huang–Rhys factor is 23. That makes the band 0.62 eV wide at half its height in the cold, and 0.69 eV at 300 K. The two states' parabolas cross 0.92 eV up, which is the classical barrier to capture without light. Any error in HSE06's gap passes into these energies.", "These further numbers aren't settled. A state at a charge of 0 isn't counted, since this method can't put a further, loosely held hole on the same footing as the trapped first one. States at a charge of +3, +1 and −1 aren't counted, since a rearrangement reached the far half of the cell. If they are counted, then by r²SCAN's own states, at +3, +2, +1, 0, −1, −2 and −3, without the trapped one, the metastable (0/−1) lies 0.61 eV above the valence-band top, (+3/−3) lies 0.74 eV above the valence-band top, the uncounted state at a charge of +1 misses being stable by 0.10 eV and the uncounted state at a charge of −1 misses being stable by 0.25 eV.", "The chemical potentials rest on energies at 0 K in r²SCAN, by our DFT code, of the elements, the host and any competing phases, each relaxed within its symmetry and searched for lower magnetic states in small cells. Those phases were picked from lists of known and predicted crystals by earlier calculations and learned potentials' estimates, so one may have been missed. Unmeasured cells that seem to be only the host with a little of the guest weren't counted.", "This Na has no valence electron left to give once the defect's charge is −3, so at −1 the further holes are on the host's atoms."], "on HSE06": ["The defect's levels aren't settled, since at a charge of +3, +1 and −1 a rearrangement reached the far half of the cell. Started from the same rearrangement, the perfect supercell gains nothing that matters in PBEsol, so the rearrangement is the defect's own, and reaches too far for this cell. The study goes on without counting those runs of the defect, so none of the numbers below is settled. That leaves no calculated state at a charge of +3, though one there may be stable. It may lie far lower, so any formation energy below may be far too high, and any charge beyond those that were calculated is a guess.", "Our DFT code then relaxed the perfect cell and eleven of the defect's structures in HSE06, on the same lattice. The perfect cell's atoms moved by up to 0.04 Å, which gained 0.07 eV, and the defect's structures were given the same moves beforehand. The valence-band top and the gap of 3.92 eV are HSE06's by our DFT code for the crystal's own cell, whose atoms were relaxed likewise, but on a k-mesh and with its symmetry kept. That widened the gap by 0.04 eV.", "At each structure's end our DFT code searched for a lower electronic state, with the net spin free. The atoms were held in that search, so it can miss a state that is lower only once they have moved. For the states that count it found none more than 0.03 eV lower.", "At a charge of −2 the defect was also relaxed from the structure and spin that it has in DD-RSH-CAM, which gave no clearly lower state that it holds tightly.", "As the Fermi level rises through the gap, the defect's charge goes from +2 to +1, then 0, then −3. (+2/+1) lies 0.38 eV above the valence-band top and 3.54 eV below the conduction-band bottom. (+1/0) lies 0.64 eV above the valence-band top and 3.27 eV below the conduction-band bottom. (0/−3) lies 0.70 eV above the valence-band top and 3.22 eV below the conduction-band bottom. It takes more than one electron at once (negative U), and there the charge −1 lies 0.33 eV higher and −2 lies 0.47 eV higher.", "Counting from the valence-band top, the study from r²SCAN's energies, in HSE06's gap of 3.88 eV on r²SCAN's structure, has (0/−1) not settled; (−1/−2) at 0.38 eV; (−2/−3) at 0.48 eV. That study's energy at a charge of −2 isn't plain r²SCAN's, whose self-interaction tends to spread a carrier. The trapped hole's energy is taken from its orbital, as calculated in the same structure without that carrier.", "At a charge of −3, it has 6 O at 2.16 to 2.37 Å, where Zr had 6 O at 2.00 to 2.23 Å. At a charge of 0, with one unpaired electron and 82% of the atoms' spin on two O, it has 6 O at 2.13 to 2.30 Å, where Zr had 6 O at 2.00 to 2.23 Å, and one O atom has moved 1.8 Å off its site, and two O have formed a bond of 1.31 Å. At a charge of +1, it has 6 O at 2.21 to 2.32 Å, where Zr had 6 O at 2.00 to 2.23 Å, and one O atom has moved 1.9 Å off its site, and two O have formed a bond of 1.39 Å. At a charge of +2, with one unpaired electron and 88% of the atoms' spin on two O, it has 6 O at 2.17 to 2.27 Å, where Zr had 6 O at 2.00 to 2.23 Å, and one O atom has moved 1.8 Å off its site, and two O have formed a bond of 1.28 Å.", "The defect's own relaxation in HSE06 gained 0.24 eV at +2, 0.21 eV at +1, 0.18 eV at 0, 0.10 eV at −1, 0.08 eV at −2 and 0.06 eV at −3. With self-interaction taken out, the study in r²SCAN traps a hole 0.48 eV from the valence-band top, at a charge of −2. Methods can differ by half an eV or more on such a carrier, even on one structure.", "At a charge of 0 the defect can capture an electron from the conduction-band bottom, which frees 2.90 eV. Its luminescence isn't settled, since its levels aren't, so these numbers are only for information. The atoms then rearrange, by 16.5 amu^½ Å in mass-weighted distance, and give 1.25 eV to phonons, so the emission peaks at 1.64 eV. Of that relaxation, 0.32 eV is the correction for the cell's size, mostly for the ions' polarisation beyond it. The motion and its forces are only those within the cell. An atom moves by 1.5 Å or more, even to the nearest copy of the final structure. By the forces that set off that motion, the phonons' mean energy is 90 meV, and so the Huang–Rhys factor is 14. That makes the band 0.79 eV wide at half its height in the cold, and 0.81 eV at 300 K. The two states' parabolas cross 0.54 eV up, which is the classical barrier to capture without light. Any error in HSE06's gap passes into these energies. This capture is at the level (0/−1), 1.02 eV above the valence-band top and 2.90 eV below the conduction-band bottom. That isn't among the levels above, since the state at a charge of −1 misses being stable by 0.33 eV where it comes nearest. In that state, it has 6 O at 2.13 to 2.41 Å, where Zr had 6 O at 2.00 to 2.23 Å, and one O atom has moved 1.7 Å off its site, and two O have formed a bond of 1.44 Å.", "These further numbers aren't settled. States at a charge of +3, +1 and −1 aren't counted, since a rearrangement reached the far half of the cell before the hybrid's own relaxation. If they are counted, then by HSE06's own states, at +3, +2, +1, 0, −1, −2 and −3, (+3/0) lies 0.67 eV above the valence-band top, the uncounted state at a charge of +1 misses being stable by 0.12 eV and the uncounted state at a charge of −1 misses being stable by 0.48 eV.", "This Na has no valence electron left to give once the defect's charge is −3, so at +1 the further holes are on the host's atoms."], "on DD-RSH-CAM": ["The defect's levels aren't settled, since at a charge of +3, +1 and −1 a rearrangement reached the far half of the cell. Started from the same rearrangement, the perfect supercell gains nothing that matters in PBEsol, so the rearrangement is the defect's own, and reaches too far for this cell. The study goes on without counting those runs of the defect, so none of the numbers below is settled. That leaves no calculated state at a charge of +3, though one there may be stable. It may lie far lower, so any formation energy below may be far too high, and any charge beyond those that were calculated is a guess.", "Our DFT code then relaxed the perfect cell and eleven of the defect's structures in DD-RSH-CAM, on the same lattice. The perfect cell's atoms moved by up to 0.06 Å, which gained 0.17 eV, and the defect's structures were given the same moves beforehand. The valence-band top and the gap of 4.42 eV are DD-RSH-CAM's by our DFT code for the crystal's own cell, whose atoms were relaxed likewise, but on a k-mesh and with its symmetry kept. That widened the gap by 0.05 eV. DD-RSH-CAM's share of exact exchange falls from 100% at short range to 16% at long range, which is the inverse of the crystal's electronic permittivity, and is half way between at 0.3 Å. Where a band edge is made of d levels whose shell isn't full, DD-RSH-CAM's gap can be far too wide: by 1 to 3 eV in the monoxides from MnO to NiO (Liu et al., 2020, J. Phys.: Condens. Matter 32, 015502). In our tests it is 0.7 eV too wide in TiO₂, whose shell is empty, and in LiCoO₂, whose cobalt has no moment, it is 6.5 eV where HSE06 gives 4.2.", "At each structure's end our DFT code searched for a lower electronic state, with the net spin free. The atoms were held in that search, so it can miss a state that is lower only once they have moved. For the states that count it found none more than 0.03 eV lower.", "At a charge of −2 the defect was also relaxed from the structure and spin that it has in HSE06, which gave no clearly lower state that it holds tightly.", "As the Fermi level rises through the gap, the defect's charge goes from +2 to +1, then 0, then −3. (+2/+1) lies 0.62 eV above the valence-band top and 3.80 eV below the conduction-band bottom. (+1/0) lies 0.78 eV above the valence-band top and 3.64 eV below the conduction-band bottom. (0/−3) lies 1.00 eV above the valence-band top and 3.42 eV below the conduction-band bottom. It takes more than one electron at once (negative U), and there the charge −1 lies 0.40 eV higher and −2 lies 0.32 eV higher.", "Counting from the valence-band top, the study from r²SCAN's energies, in HSE06's gap of 3.9 eV, has (0/−1) not settled; (−1/−2) at 0.38 eV; (−2/−3) at 0.48 eV. That puts (−1/−2) 3.50 eV and (−2/−3) 3.40 eV below HSE06's conduction-band bottom. That study's energy at a charge of −2 isn't plain r²SCAN's, whose self-interaction tends to spread a carrier. The trapped hole's energy is taken from its orbital, as calculated in the same structure without that carrier.", "At a charge of −3, it has 6 O at 2.17 to 2.40 Å, where Zr had 6 O at 1.99 to 2.24 Å. At a charge of 0, with one unpaired electron and 85% of the atoms' spin on two O, it has 6 O at 2.11 to 2.33 Å, where Zr had 6 O at 1.99 to 2.24 Å, and lies 0.3 Å off the site, and one O atom has moved 1.8 Å off its site, and two O have formed a bond of 1.30 Å. At a charge of +1, it has 6 O at 2.21 to 2.34 Å, where Zr had 6 O at 1.99 to 2.24 Å, and one O atom has moved 1.9 Å off its site, and two O have formed a bond of 1.38 Å. At a charge of +2, with one unpaired electron and 89% of the atoms' spin on two O, it has 6 O at 2.19 to 2.29 Å, where Zr had 6 O at 1.99 to 2.24 Å, and one O atom has moved 1.9 Å off its site, and two O have formed a bond of 1.27 Å.", "The defect's own relaxation in DD-RSH-CAM gained 0.49 eV at +2, 0.36 eV at +1, 0.34 eV at 0, 0.21 eV at −1, 0.26 eV at −2 and 0.16 eV at −3. With self-interaction taken out, the study in r²SCAN traps a hole 0.48 eV from the valence-band top, at a charge of −2. Methods can differ by half an eV or more on such a carrier, even on one structure.", "At a charge of 0 the defect can capture an electron from the conduction-band bottom, which frees 3.02 eV. Its luminescence isn't settled, since its levels aren't, so these numbers are only for information. The atoms then rearrange, by 17.1 amu^½ Å in mass-weighted distance, and give 1.39 eV to phonons, so the emission peaks at 1.64 eV. Of that relaxation, 0.32 eV is the correction for the cell's size, mostly for the ions' polarisation beyond it. The motion and its forces are only those within the cell. An atom moves by 1.5 Å or more, even to the nearest copy of the final structure. By the forces that set off that motion, the phonons' mean energy is 89 meV, and so the Huang–Rhys factor is 16. That makes the band 0.83 eV wide at half its height in the cold, and 0.85 eV at 300 K. The two states' parabolas cross 0.48 eV up, which is the classical barrier to capture without light. Any error in DD-RSH-CAM's gap passes into these energies. This capture is at the level (0/−1), 1.39 eV above the valence-band top and 3.02 eV below the conduction-band bottom. That isn't among the levels above, since the state at a charge of −1 misses being stable by 0.40 eV where it comes nearest. In that state, it has 6 O at 2.13 to 2.44 Å, where Zr had 6 O at 1.99 to 2.24 Å, and one O atom has moved 1.7 Å off its site, and two O have formed a bond of 1.42 Å.", "These further numbers aren't settled. States at a charge of +3, +1 and −1 aren't counted, since a rearrangement reached the far half of the cell before the hybrid's own relaxation. If they are counted, then by DD-RSH-CAM's own states, at +3, +2, +1, 0, −1, −2 and −3, (+3/0) lies 0.79 eV above the valence-band top, the uncounted state at a charge of +1 misses being stable by 0.48 eV and the uncounted state at a charge of −1 misses being stable by 0.84 eV.", "This Na has no valence electron left to give once the defect's charge is −3, so at +1 the further holes are on the host's atoms."]}, "run_times": ["HSE06 single point, with a search for lower states, in our DFT code, 2 runs (60 atoms): 91 to 533 s each on 8 vCPUs (AMD EPYC, Intel Xeon).", "HSE06 relaxation, with a search for lower states, in our DFT code, 14 runs (60 atoms): 265 to 3,052 s each on 8 vCPUs (AMD EPYC, Intel Xeon).", "HSE06 band edges of the host in our DFT code (10 atoms): 26 s on 16 vCPUs (AMD EPYC).", "HSE06 relaxation of the host's own cell in our DFT code (10 atoms): 149 s on 8 vCPUs (Intel Xeon).", "HSE06 band edges of the host in our DFT code (10 atoms): 80 s on 8 vCPUs (Intel Xeon).", "DD-RSH-CAM single point, with a search for lower states, in our DFT code, 2 runs (60 atoms): 186 to 486 s each on 8 vCPUs (AMD EPYC).", "DD-RSH-CAM relaxation, with a search for lower states, in our DFT code, 14 runs (60 atoms): 654 to 4,963 s each on 8 vCPUs (AMD EPYC, Intel Xeon).", "DD-RSH-CAM band edges of the host in our DFT code (10 atoms): 46 s on 16 vCPUs (AMD EPYC).", "DD-RSH-CAM relaxation of the host's own cell in our DFT code (10 atoms): 126 s on 8 vCPUs (AMD EPYC).", "DD-RSH-CAM band edges of the host in our DFT code (10 atoms): 94 s on 8 vCPUs (AMD EPYC)."]}